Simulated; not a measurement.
{"film": "amorphous In–Zn oxide (In:Zn = 2:1)", "defect": "an added O₂ molecule", "series": "O₂ molecules in amorphous In–Zn oxide (In:Zn = 2:1), from site to site", "method": "Plane-wave PAW DFT in our DFT code, at the one k-point (¼, ¼, ¼) and at the film's own fixed lattice. r²SCAN found the structures, with the middle of a smooth cutoff at 330 eV in the searches and then at 540 eV. HSE06, DD-PBE0 and HISS are single points at those structures, at 510 eV. DD-PBE0 has 1/ε∞ = 0.246 of exact exchange, by the film's calculated ε∞, and HISS is a double range-separated hybrid. An even number of electrons was relaxed without spin, and then tested for a lower magnetic state in r²SCAN, but not in the hybrids. \"HSE06, relaxed\" is no single point, but has each structure converged again in HSE06. At each charge DFT relaxed starting structures about the site. Where a first round of those gave a form of the wanted sort, with an even number of electrons, a learned potential proposed more. The lowest form of that sort was taken, which needn't be the lowest in the cell. Where hops were searched, it then settled, step by step, into any lower minimum that it reaches with its charge kept, either over less than 0.2 eV or, if that minimum is no hop away, by a way no higher than its lowest hop. The film wasn't annealed about it. The two added O stay bonded: as a molecule at 0, a superoxide at −1 and a peroxide at −2. Unlike other even forms, the molecule was relaxed with spin, as a triplet, and has to keep at least 1.4 of its spin of 2 on its own atoms. Two separate added O may lie lower, and so may the charge −4, as two oxide ions. The first starts lay within about 3.5 Å of the chosen O, and were followed wherever they relaxed to. No dispersion correction was added, which would lower a molecule's energy in the film. Its turning and rattling are treated as harmonic vibrations, which is crude in a wide void. A hop moves the defect by over 1.5 Å, or changes which anions are bonded to each other. It keeps its charge all the way, and in r²SCAN has a barrier back of at least 0.15 eV. Ways on which the charge leaves for a band weren't aimed at, and don't count. A hop may only cross the void that it's in, and leaving that can take several times as much, so the lowest doesn't show how mobile it is. It starts beside its cell's widest void, so the barriers to leaving that are probably higher than those between narrower places. Only the triplet's moves to other voids were aimed at, and at most sites only to those in which the molecule has at least 1.6 of its spin. That shuts out narrow voids, and any where it shares its spin with the film's O. A way counts if it keeps 1.4 at every minimum, though it may have less at a saddle. Splitting, or bonding to the film's O as a singlet, may be easier. A hop's barrier is r²SCAN's highest saddle over the start, with no zero-point energy or correction for images. Where it has several, those within 0.1 eV of that one were tested too, and some lower ones, as where its prefactor is large. Its rate adds the waiting time over any of them that lengthens the wait by a quarter or more in some method. An untested one may still be the slowest. A rate is along that one way, and counts no time in any minimum but the start. A hop's end may fall further. A single hop may be undone, so these aren't the activation energies of diffusion. Climbing-image nudged elastic bands (NEBs) ran towards the likeliest neighbouring minima. A saddle was sought at each hump, and any that converged was relaxed down both sides, until saddles, or NEBs with no hump, joined the two ends, or a few rounds had run. The lowest hops found are given, with each sort of end in turn. Rates are from harmonic transition-state theory with quantum modes and no thermal expansion, times Skodje and Truhlar's tunnelling factor for a parabolic barrier. A prefactor is one saddle's rate divided by exp(−barrier/kT), so it includes the zero-point energy, which the barrier leaves out. Every method's rate has r²SCAN's prefactor, in which any other mode within 15 cm⁻¹ of zero counts as 15. The modes are the whole cell's, at the lower cutoff. Structures and charges are r²SCAN's. A way that was still unjoined after a few rounds of NEBs was dropped, unless those put it under every joined hop, in which case more were run. In, Ga and Zn count as bonded to O, F or N within 2.65, 2.35 and 2.5 Å, and to Cl within 0.35 more. Two anions are bonded within 2.1 Å, or 2.3 with Cl. A metal's count of O leaves out an added O₂. Its bond to O is broken or made if it passes that length by 0.15 Å on both sides.", "film's_making": "The film is modelled by 8 cubic, periodic and stoichiometric cells of 168 atoms, with no surface and no hydrogen of their own. A learned potential cooled each from a melt, at 30 K/ps from 1,900 to 700 K, at no pressure. Most compositions were cooled more slowly, but those like this one then tend to crystallise. r²SCAN relaxed the cells to zero pressure, though a cube keeps a shear stress of about 1 GPa, and aged them: it put a vacancy (neutral, and +2) or a proton at each O, or a hydride beside each metal atom, relaxed, undid that and relaxed again, and kept any form that was over 0.04 eV lower with no O–O or metal–metal bond. A wider search can still find lower ones. A sputtered or ALD film isn't made so, and its structure may differ.", "known_errors": "At 14 sites of seven such defects in two compositions, r²SCAN's search was repeated with about twice the starts and paths. Two, of F and Cl in an O's place, found lower starts and hadn't ended. Of the others' 14 lowest barriers, eight stayed within 0.05 eV, and six fell, by 3 to 23%, so a lower hop is often missed. Converged again in cells four times as large, in r²SCAN at the lower cutoff, 13 barriers moved by 0.06 eV (root mean square; 4% of their mean), and one of them by about 20%. Another, which moves 26 atoms, didn't converge there. At the same structures, 94 r²SCAN barriers, none of them O₂'s, differed in VASP by 0.05 eV (root mean square; 4% of their mean), and the oxide ion's by 9%. Against the RPA at the same structures, 131 barriers of F, Cl, N₂ and the oxide ion differed by 8% in r²SCAN, 4% in HSE06, 5% in DD-PBE0 and 14% in HISS (root mean squares, over their mean of 1.3 eV). These defects' prefactors weren't tested, and nor was the harmonic approximation.", "lab_check": "We know of no measured barrier or rate that is surely this defect's, so these values are unchecked.", "cell": {"atoms": "In48 Zn24 O96", "side_Å": 13.01, "film's_density_g/cm³": 6.48}, "site": "cell 6, site 111, an O that was chosen beside its cell's widest void", "charges": [{"charge": "0", "start": {"it_is": "a triplet O₂ molecule", "bonds": ["O–O at 1.232 Å"], "its_anions": [{"atom": "O", "its_metals_(and_how_many_O_each_has)": "Zn at 2.45 Å (4 O)", "Bader_charge_e": -0.13, "spin": 0.84}, {"atom": "O", "its_metals_(and_how_many_O_each_has)": "In at 2.59 Å (5 O)", "Bader_charge_e": -0.18, "spin": 0.76}]}, "other_charges'_lowest_forms,_with_electrons_at_the_conduction_edge": {"−1": {"away_Å": 1.1, "over_this_start,_with_that_move_but_no_barrier_eV": {"r²SCAN": -0.2, "HSE06": -0.54, "DD-PBE0": -0.83, "HISS": -1.17, "HSE06, relaxed": -0.54}}, "−2": {"away_Å": 1.3, "over_this_start,_with_that_move_but_no_barrier_eV": {"r²SCAN": 0.0, "HSE06": -0.5, "DD-PBE0": -1.08, "HISS": -1.57, "HSE06, relaxed": -0.52}}}, "search": "12 relaxations at neighbouring places, 7 NEBs and 11 saddles, some of which may be the same", "hops": [{"hop": "O₂ moves to another place", "its_move_Å": 3.47, "saddles_on_the_way": 1, "film's_change": {"furthest_move": "O by 3.99 Å", "move_over_0.5_Å": "2 O"}, "saddle": {"its_unstable_mode_moves_most": "O", "bonds": ["O–O at 1.227 Å"], "its_anions": [{"atom": "O", "its_metals_(and_how_many_O_each_has)": "Zn at 2.30 Å (4 O)", "Bader_charge_e": -0.07, "spin": 0.9}, {"atom": "O", "its_metals_(and_how_many_O_each_has)": "In at 2.41 Å (5 O)", "Bader_charge_e": -0.16, "spin": 0.77}], "moving_O's_metals": "In at 2.41 Å (5 O)", "atoms_within_3.5_Å_of_the_moving_O_xyz": "O 0.00 0.00 0.00; O -1.05 -0.42 -0.48; In 1.60 -1.71 -0.55; O -1.18 1.90 -1.14; O -1.41 -0.05 2.15; Zn -2.14 1.29 0.61; O -0.17 -2.53 0.45; O 2.44 0.22 -0.89; In 0.97 1.48 -2.03; O 1.19 2.64 -0.06; O 0.71 -1.49 -2.49; In 0.02 -1.84 2.42; O 2.42 -1.96 1.39", "imaginary_wavenumber_cm⁻¹": 60}, "end": {"it_is": "a triplet O₂ molecule", "bonds": ["O–O at 1.224 Å"], "its_anions": [{"atom": "O", "its_metals_(and_how_many_O_each_has)": "none", "Bader_charge_e": -0.06, "spin": 0.88}, {"atom": "O", "its_metals_(and_how_many_O_each_has)": "Zn at 2.22 Å (4 O)", "Bader_charge_e": -0.2, "spin": 0.74}]}, "end_over_the_start_eV": {"r²SCAN": 0.55, "HSE06": 0.6, "DD-PBE0": 0.59, "HISS": 0.58, "HSE06, relaxed": 0.62}, "barrier_eV": {"r²SCAN": 0.82, "HSE06": 0.83, "DD-PBE0": 0.82, "HISS": 0.79, "HSE06, relaxed": 0.83}, "barrier's_range_across_methods": {"eV": 0.04, "percent_of_their_mean": 5}, "zero-point_change_eV": 0.0, "rates": {"100 °C": {"prefactor_THz": 1.1, "log10_of_the_rate_per_second": {"r²SCAN": 1.0, "HSE06": 0.9, "DD-PBE0": 0.9, "HISS": 1.4, "HSE06, relaxed": 0.8}, "range_in_decades": 0.6}, "250 °C": {"prefactor_THz": 1.1, "log10_of_the_rate_per_second": {"r²SCAN": 4.1, "HSE06": 4.1, "DD-PBE0": 4.1, "HISS": 4.5, "HSE06, relaxed": 4.1}, "range_in_decades": 0.4}, "400 °C": {"prefactor_THz": 1.2, "log10_of_the_rate_per_second": {"r²SCAN": 5.9, "HSE06": 5.9, "DD-PBE0": 5.9, "HISS": 6.2, "HSE06, relaxed": 5.8}, "range_in_decades": 0.3}}}], "barriers_of_the_other_hops_that_were_found,_in_r²SCAN_at_the_lower_cutoff_eV": [2.13], "notes": ["r²SCAN's search found a way at about 0.71 eV on which its charge or spin doesn't stay in place, and which isn't counted.", "In r²SCAN, HSE06, DD-PBE0, HISS and relaxed HSE06, another charge's lowest form lies under the top of every hop that was found, so it may sooner change its charge in a film that has free electrons. Doing so in place may take more."]}], "note_on_the_runs": "A run of rough relaxations has up to four, with the time of all and the steps of the longest.", "run_times": ["rough r²SCAN relaxations of a search, in our DFT code, 3 runs (170 atoms): 909 to 1,356 s each on 8 vCPUs (Intel Xeon).", "rough r²SCAN bands, with their saddles and descents, in our DFT code, 7 runs (170 atoms): 2,346 to 10,648 s each on 8 vCPUs (AMD EPYC, Intel Xeon).", "r²SCAN saddle search and single point, in our DFT code (170 atoms): 1,435 s on 16 vCPUs (Intel Xeon).", "single points in HSE06, DD-PBE0, HISS, with the search for lower states, in our DFT code, 2 runs (170 atoms): 222 to 277 s each on one H100.", "HSE06 saddle search and single point, in our DFT code (170 atoms): 195 s on one H100.", "r²SCAN relaxation and single point, in our DFT code (170 atoms): 880 s on 16 vCPUs (Intel Xeon).", "HSE06 relaxation and single point, in our DFT code (170 atoms): 93 s on one H100.", "the whole cell's rough r²SCAN force constants, by finite differences, in our DFT code, 2 runs (170 atoms): 359 to 379 s each on one H100."]}